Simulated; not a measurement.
{"formula": "NaTiSe2", "space_group": "R-3m", "property": "electric field gradients and quadrupole couplings", "method": {"name": "r²SCAN", "program": "dft", "known_error": "In our tests on 74 crystals, none a known magnet or with a U, 83 quadrupole couplings lay typically 10% from the measured ones, but small ones can be far off, and in four salts with nearly degenerate d orbitals Fe's Mössbauer splittings were mostly 1.6 to 3 times too large."}, "notes": ["The gradients are for atoms at rest. Vzz is the tensor's principal value of largest size. A coupling is the size of eQVzz/h, for the isotope's tabulated quadrupole moment Q (Stone, IAEA, INDC(NDS)-0833, 2021).", "The gradients are those of the magnetic state, whose order, uneven filling of the orbitals or slight distortion can give a site a gradient or an asymmetry that the structure's symmetry forbids. Where it makes a site's atoms differ, the largest is given. An NQR line leaves out the hyperfine field of that order, which would split it.", "The remaining notes are on the crystal's structure and ground state.", "Without a U, r²SCAN can turn an insulating sulfide or selenide with moments into a metal, as r²SCAN did GaV₄S₈ in our tests, though most such metals had no gap in HSE06 either.", "r²SCAN can give a metal moments that are too large, or that the real one lacks, and can choose the wrong order."], "caution": "Some of these results are doubtful; see the notes after them.", "structure": {"cell": {"a": 3.766, "c": 20.724}, "sites": [["Na", "3a", 0, 0, 0], ["Ti", "3b", 0, 0, 0.5], ["Se", "6c", 0, 0, 0.2381]], "relaxed_in": "r²SCAN", "starting_structure": "a calculated one from the Materials Cloud three-dimensional crystals database, as copied in the data set Massive Atomic Diversity"}, "values": {"sites": {"Na": {"Vzz_1e21_V_per_m2": -0.33, "asymmetry": 0.0, "Vzz_axis": "along c", "isotope": "23Na", "quadrupole_coupling_size_MHz": 0.83, "highest_NQR_line_MHz": 0.415}, "Ti": {"Vzz_1e21_V_per_m2": -0.68, "asymmetry": 0.0, "isotope": "49Ti", "quadrupole_coupling_size_MHz": 4.08, "highest_NQR_line_MHz": 0.873}, "Se": {"Vzz_1e21_V_per_m2": -0.9, "asymmetry": 0.0}}}, "ground_state": {"method": "r²SCAN", "program": "dft", "energy_above_hull_meV_per_atom": 0, "magnetic_order": "antiferromagnetic", "kind_of_order_is_decided_in_this_method": false}, "notes_on_the_results": {"notes": ["At Ti and Se, a coarser mesh of k-points may change the gradient by up to a quarter, or by 0.04 × 10²¹ V/m² where it is small.", "The remaining notes are on the crystal's structure and ground state.", "The magnetic order is undecided, since the lowest states are too close to rank with confidence.", "The Ti ions lie on a symmetry axis and, by a rough count from the net moment, may have their d level partly filled, and no run started from a Jahn–Teller distortion that alternates from ion to ion. So r²SCAN could have missed a gap that needs such a distortion, or an order of the orbitals or charges."]}, "run_times": {"this_property": ["r²SCAN single point with electric field gradients, 2 runs (8 atoms, spin-polarised): 14 s (1,352 k-points) and 26 s (2,450 k-points) on 16 vCPUs (AMD EPYC)."]}}